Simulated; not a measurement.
{"formula": "C15H11BrN2O", "space_group": "P-1", "property": "band gap", "method": {"name": "HSE06, without phonons or spin–orbit coupling, but for the values that name the coupling", "program": "dft", "known_error": ""}, "notes": ["Coordinates of k are in the reciprocal axes of the conventional cell."], "structure": {"cell": {"a": 7.925, "b": 8.29, "c": 9.816, "alpha": 89.22, "beta": 85.55, "gamma": 77.98}, "sites": [["C", "2i", 0.0348, 0.1984, 0.4766], ["C", "2i", 0.0337, 0.5836, 0.1875], ["C", "2i", 0.0653, 0.2485, 0.6041], ["C", "2i", 0.0607, 0.6344, 0.3231], ["C", "2i", 0.1213, 0.7336, 0.5802], ["C", "2i", 0.1376, 0.0346, 0.1328], ["C", "2i", 0.2183, 0.5649, 0.3796], ["C", "2i", 0.2465, 0.6168, 0.5102], ["C", "2i", 0.2809, 0.9238, 0.0498], ["C", "2i", 0.3163, 0.4044, 0.1902], ["C", "2i", 0.3138, 0.9552, 0.9116], ["C", "2i", 0.3881, 0.7905, 0.1091], ["C", "2i", 0.4458, 0.8524, 0.8342], ["C", "2i", 0.4497, 0.2854, 0.1093], ["C", "2i", 0.4798, 0.311, 0.9688], ["H", "2i", 0.0535, 0.1183, 0.0682], ["H", "2i", 0.1313, 0.1058, 0.4214], ["H", "2i", 0.1448, 0.7738, 0.6805], ["H", "2i", 0.1462, 0.4223, 0.034], ["H", "2i", 0.0599, 0.9631, 0.1957], ["H", "2i", 0.1859, 0.1991, 0.6491], ["H", "2i", 0.1908, 0.109, 0.2028], ["H", "2i", 0.2388, 0.0638, 0.8656], ["H", "2i", 0.3676, 0.5656, 0.5541], ["H", "2i", 0.3687, 0.7666, 0.2174], ["H", "2i", 0.3996, 0.4144, 0.9204], ["O", "2i", 0.0963, 0.3604, 0.8747], ["N", "2i", 0.1659, 0.4649, 0.129], ["N", "2i", 0.3461, 0.4512, 0.31], ["Br", "2i", 0.4886, 0.9186, 0.651]], "relaxed_in": "r²SCAN+rVV10", "starting_structure": "a measured one from the Crystallography Open Database"}, "values": {"band_gap_eV": 3.73, "gap_type": "indirect", "valence_top_at": "zone-boundary point k = (0, 0.5, −0.5)", "conduction_bottom_at": "zone-boundary point k = (0, 0, 0.5)", "least_direct_gap_eV": 3.79, "least_direct_gap_at": "zone-boundary point k = (0, 0.5, −0.5)", "band_gap_with_spin_orbit_eV": 3.73}, "ground_state": {"method": "r²SCAN+rVV10", "program": "dft", "energy_above_hull_meV_per_atom": 223, "band_gap_eV": 3.06, "magnetic_order": "none"}, "notes_on_the_results": {"notes": ["Spin–orbit coupling doesn't change the gap in r²SCAN on this structure, and so is taken not to change HSE06's.", "The remaining notes are on the crystal's structure and ground state.", "Its volume ends 7% smaller than in the measured structure from which it began. The calculation leaves out thermal and zero-point expansion."]}, "run_times": {"this_property": ["HSE06 single point with band energies (60 atoms, 12 k-points, bands at 7 k-points): 37 s on 32 vCPUs (Intel Xeon).", "r²SCAN single point, 2 runs (60 atoms): 11 s (18 k-points) and 23 s (72 k-points) on 16 vCPUs (AMD EPYC).", "r²SCAN single point with band energies, 2 runs (60 atoms, 18 k-points): 15 s (bands at 46 k-points) and 30 s (bands at 96 k-points) on 16 vCPUs (AMD EPYC).", "r²SCAN+SOC single point with band energies (60 atoms, 18 k-points, with a search for the band edges over many further k-points): 31 s on 16 vCPUs (AMD EPYC).", "Together these used 49 vCPU-minutes.", "Of these, the runs added for a study of the band edges with spin–orbit coupling (methods run: r²SCAN, r²SCAN+SOC) used 29 vCPU-minutes.", "A calculation may also rest on runs that weren't added for it."]}}